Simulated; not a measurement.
{"series": "on α-cristobalite SiO₂(101) with 4.9 single silanols per nm²: first MnL₂ binds at O–H and loses L as HL; and in this step H₂ replaces the grafted group's L with H, releasing HL", "what_changes": "the ligand L", "about": "These values are gathered from the members' own records, and the series may have further members that aren't given here. A pair of members is compared in the methods that have both. The methods disagree on it if two put it in opposite orders, each by more than any stated margin, and it's otherwise too close to tell if one is within that margin. Signs are counted likewise. A percentage is null where the mean size is within the margin. Agreement between methods doesn't show that they're right.", "quantities": [{"quantity": "the barrier from the lowest earlier minimum on the surface to the saddle, in eV", "methods_and_checks": ["Plane-wave PAW DFT on slabs in the DFT code, with no zero-point terms. A learned potential proposed the structures, r²SCAN+rVV10 converged them, and any other method is a single point on those. This sort of step missed our check against measurements. Against 4 measured apparent activation energies, of silanes with silica's OH and of water with Al–CH₃, with zero-point terms added, r²SCAN+rVV10 was off by 0.27 eV on average (31% of their mean size), and too low in 2. On the same structures the error was 0.26 eV (30%) in HSE06-D3(BJ), 0.28 eV (33%) in rev-vdW-DF2, 0.48 eV (56%) in RPBE. Of 5 differences over 0.3 eV between those cases, r²SCAN+rVV10 had the right sign in 3, and was off by 0.45 eV (55%) on average. One reference was measured in supercritical CO₂, and one is our slope through two measured rates. No barrier of a metal precursor, or on a nitride, was checked. As a rough test of energies, one molecule's ligand exchanges in r²SCAN+rVV10 released this share of a whole cycle's measured heat, which includes the film's condensation: 72% for Al₂O₃. RPBE has no dispersion term, so can put a state that dispersion binds, as it does a large adsorbed molecule, far too high. The methods' agreement is therefore also counted without it."], "members": [{"member": "Cp", "note": "Its own record lists a doubt.", "r²SCAN+rVV10": 1.09, "HSE06-D3(BJ)": 1.1, "rev-vdW-DF2": 1.07, "RPBE": 1.01, "ωB97M-V": 1.34}, {"member": "EtCp", "r²SCAN+rVV10": 1.05, "HSE06-D3(BJ)": 1.05, "rev-vdW-DF2": 1.04, "RPBE": 1.01, "ωB97M-V": 1.26}, {"member": "iPr-amd", "note": "Its own record lists a doubt.", "r²SCAN+rVV10": 1.04, "HSE06-D3(BJ)": 1.03, "rev-vdW-DF2": 0.95, "RPBE": 0.92, "ωB97M-V": 1.2}], "agreement": {"margin": 0.03, "all methods but RPBE": {"on_each_member's_sign": {"agree": 3, "disagree": 0}, "on_each_pair's_order": {"agree": 1, "disagree": 0, "too_close_to_tell": 2}}, "all methods": {"on_each_member's_sign": {"agree": 3, "disagree": 0}, "on_each_pair's_order": {"agree": 1, "disagree": 0, "too_close_to_tell": 2}}, "HSE06-D3(BJ) against r²SCAN+rVV10": {"on_each_member's_sign": {"agree": 3, "disagree": 0}, "on_each_pair's_order": {"agree": 2, "disagree": 0, "too_close_to_tell": 1}, "mean_difference": 0.0, "mean_absolute_difference_as_percent_of_the_mean_size": 0.6, "mean_absolute_difference_in_changes_between_members_as_percent_of_their_mean_size": 40.0}, "rev-vdW-DF2 against r²SCAN+rVV10": {"on_each_member's_sign": {"agree": 3, "disagree": 0}, "on_each_pair's_order": {"agree": 1, "disagree": 0, "too_close_to_tell": 2}, "mean_difference": -0.04, "mean_absolute_difference_as_percent_of_the_mean_size": 3.8, "mean_absolute_difference_in_changes_between_members_as_percent_of_their_mean_size": 160.0}, "ωB97M-V against r²SCAN+rVV10": {"on_each_member's_sign": {"agree": 3, "disagree": 0}, "on_each_pair's_order": {"agree": 2, "disagree": 0, "too_close_to_tell": 1}, "mean_difference": 0.207, "mean_absolute_difference_as_percent_of_the_mean_size": 19.5, "mean_absolute_difference_in_changes_between_members_as_percent_of_their_mean_size": 180.0}, "RPBE against r²SCAN+rVV10": {"on_each_member's_sign": {"agree": 3, "disagree": 0}, "on_each_pair's_order": {"agree": 1, "disagree": 0, "too_close_to_tell": 2}, "mean_difference": -0.08, "mean_absolute_difference_as_percent_of_the_mean_size": 7.5, "mean_absolute_difference_in_changes_between_members_as_percent_of_their_mean_size": 160.0}}}, {"quantity": "the largest rise on the whole way from the reactants to the products, any desorption included, in eV", "methods_and_checks": ["Plane-wave PAW DFT on slabs in the DFT code, with no zero-point terms. A learned potential proposed the structures, r²SCAN+rVV10 converged them, and any other method is a single point on those. This sort of step missed our check against measurements. Against 4 measured apparent activation energies, of silanes with silica's OH and of water with Al–CH₃, with zero-point terms added, r²SCAN+rVV10 was off by 0.27 eV on average (31% of their mean size), and too low in 2. On the same structures the error was 0.26 eV (30%) in HSE06-D3(BJ), 0.28 eV (33%) in rev-vdW-DF2, 0.48 eV (56%) in RPBE. Of 5 differences over 0.3 eV between those cases, r²SCAN+rVV10 had the right sign in 3, and was off by 0.45 eV (55%) on average. One reference was measured in supercritical CO₂, and one is our slope through two measured rates. No barrier of a metal precursor, or on a nitride, was checked. As a rough test of energies, one molecule's ligand exchanges in r²SCAN+rVV10 released this share of a whole cycle's measured heat, which includes the film's condensation: 72% for Al₂O₃. RPBE has no dispersion term, so can put a state that dispersion binds, as it does a large adsorbed molecule, far too high. The methods' agreement is therefore also counted without it."], "members": [{"member": "Cp", "note": "Its own record lists a doubt.", "r²SCAN+rVV10": 1.27, "HSE06-D3(BJ)": 1.2, "rev-vdW-DF2": 1.17, "RPBE": 1.09, "ωB97M-V": 1.34}, {"member": "EtCp", "r²SCAN+rVV10": 1.36, "HSE06-D3(BJ)": 1.3, "rev-vdW-DF2": 1.26, "RPBE": 1.14, "ωB97M-V": 1.35}, {"member": "iPr-amd", "note": "Its own record lists a doubt.", "r²SCAN+rVV10": 1.6, "HSE06-D3(BJ)": 1.55, "rev-vdW-DF2": 1.51, "RPBE": 0.96, "ωB97M-V": 1.57}], "agreement": {"margin": 0.03, "all methods but RPBE": {"on_each_member's_sign": {"agree": 3, "disagree": 0}, "on_each_pair's_order": {"agree": 2, "disagree": 0, "too_close_to_tell": 1}}, "all methods": {"on_each_member's_sign": {"agree": 3, "disagree": 0}, "on_each_pair's_order": {"agree": 0, "disagree": 2, "too_close_to_tell": 1}}, "HSE06-D3(BJ) against r²SCAN+rVV10": {"on_each_member's_sign": {"agree": 3, "disagree": 0}, "on_each_pair's_order": {"agree": 3, "disagree": 0}, "mean_difference": -0.06, "mean_absolute_difference_as_percent_of_the_mean_size": 4.3, "mean_absolute_difference_in_changes_between_members_as_percent_of_their_mean_size": 6.1}, "rev-vdW-DF2 against r²SCAN+rVV10": {"on_each_member's_sign": {"agree": 3, "disagree": 0}, "on_each_pair's_order": {"agree": 3, "disagree": 0}, "mean_difference": -0.0967, "mean_absolute_difference_as_percent_of_the_mean_size": 6.9, "mean_absolute_difference_in_changes_between_members_as_percent_of_their_mean_size": 3.0}, "ωB97M-V against r²SCAN+rVV10": {"on_each_member's_sign": {"agree": 3, "disagree": 0}, "on_each_pair's_order": {"agree": 2, "disagree": 0, "too_close_to_tell": 1}, "mean_difference": 0.01, "mean_absolute_difference_as_percent_of_the_mean_size": 2.6, "mean_absolute_difference_in_changes_between_members_as_percent_of_their_mean_size": 30.3}, "RPBE against r²SCAN+rVV10": {"on_each_member's_sign": {"agree": 3, "disagree": 0}, "on_each_pair's_order": {"agree": 1, "disagree": 2}, "mean_difference": -0.347, "mean_absolute_difference_as_percent_of_the_mean_size": 24.6, "mean_absolute_difference_in_changes_between_members_as_percent_of_their_mean_size": 139.4}}}, {"quantity": "the saddle's energy from the gas, in eV", "methods_and_checks": ["Plane-wave PAW DFT on slabs in the DFT code, with no zero-point terms. A learned potential proposed the structures, r²SCAN+rVV10 converged them, and any other method is a single point on those. This sort of step missed our check against measurements. Against 4 measured apparent activation energies, of silanes with silica's OH and of water with Al–CH₃, with zero-point terms added, r²SCAN+rVV10 was off by 0.27 eV on average (31% of their mean size), and too low in 2. On the same structures the error was 0.26 eV (30%) in HSE06-D3(BJ), 0.28 eV (33%) in rev-vdW-DF2, 0.48 eV (56%) in RPBE. Of 5 differences over 0.3 eV between those cases, r²SCAN+rVV10 had the right sign in 3, and was off by 0.45 eV (55%) on average. One reference was measured in supercritical CO₂, and one is our slope through two measured rates. No barrier of a metal precursor, or on a nitride, was checked. As a rough test of energies, one molecule's ligand exchanges in r²SCAN+rVV10 released this share of a whole cycle's measured heat, which includes the film's condensation: 72% for Al₂O₃. RPBE has no dispersion term, so can put a state that dispersion binds, as it does a large adsorbed molecule, far too high. The methods' agreement is therefore also counted without it."], "members": [{"member": "Cp", "note": "Its own record lists a doubt.", "r²SCAN+rVV10": 1.02, "HSE06-D3(BJ)": 1.02, "rev-vdW-DF2": 1.01, "RPBE": 1.09, "ωB97M-V": 1.25}, {"member": "EtCp", "r²SCAN+rVV10": 0.98, "HSE06-D3(BJ)": 0.99, "rev-vdW-DF2": 1.0, "RPBE": 1.14, "ωB97M-V": 1.17}, {"member": "iPr-amd", "note": "Its own record lists a doubt.", "r²SCAN+rVV10": 0.96, "HSE06-D3(BJ)": 0.93, "rev-vdW-DF2": 0.9, "RPBE": 0.96, "ωB97M-V": 1.09}], "agreement": {"margin": 0.03, "all methods but RPBE": {"on_each_member's_sign": {"agree": 3, "disagree": 0}, "on_each_pair's_order": {"agree": 1, "disagree": 0, "too_close_to_tell": 2}}, "all methods": {"on_each_member's_sign": {"agree": 3, "disagree": 0}, "on_each_pair's_order": {"agree": 1, "disagree": 1, "too_close_to_tell": 1}}, "HSE06-D3(BJ) against r²SCAN+rVV10": {"on_each_member's_sign": {"agree": 3, "disagree": 0}, "on_each_pair's_order": {"agree": 1, "disagree": 0, "too_close_to_tell": 2}, "mean_difference": -0.00667, "mean_absolute_difference_as_percent_of_the_mean_size": 1.4, "mean_absolute_difference_in_changes_between_members_as_percent_of_their_mean_size": 66.7}, "rev-vdW-DF2 against r²SCAN+rVV10": {"on_each_member's_sign": {"agree": 3, "disagree": 0}, "on_each_pair's_order": {"agree": 1, "disagree": 0, "too_close_to_tell": 2}, "mean_difference": -0.0167, "mean_absolute_difference_as_percent_of_the_mean_size": 3.0, "mean_absolute_difference_in_changes_between_members_as_percent_of_their_mean_size": 133.3}, "ωB97M-V against r²SCAN+rVV10": {"on_each_member's_sign": {"agree": 3, "disagree": 0}, "on_each_pair's_order": {"agree": 2, "disagree": 0, "too_close_to_tell": 1}, "mean_difference": 0.183, "mean_absolute_difference_as_percent_of_the_mean_size": 18.6, "mean_absolute_difference_in_changes_between_members_as_percent_of_their_mean_size": 166.7}, "RPBE against r²SCAN+rVV10": {"on_each_member's_sign": {"agree": 3, "disagree": 0}, "on_each_pair's_order": {"agree": 1, "disagree": 1, "too_close_to_tell": 1}, "mean_difference": 0.0767, "mean_absolute_difference_as_percent_of_the_mean_size": 7.8, "mean_absolute_difference_in_changes_between_members_as_percent_of_their_mean_size": 266.7}}}, {"quantity": "the adsorption energy, in eV", "methods_and_checks": ["Plane-wave PAW DFT on slabs in the DFT code, with no zero-point terms. A learned potential proposed the structures, r²SCAN+rVV10 converged them, and any other method is a single point on those. This sort of step missed our check against measurements. Against 4 measured apparent activation energies, of silanes with silica's OH and of water with Al–CH₃, with zero-point terms added, r²SCAN+rVV10 was off by 0.27 eV on average (31% of their mean size), and too low in 2. On the same structures the error was 0.26 eV (30%) in HSE06-D3(BJ), 0.28 eV (33%) in rev-vdW-DF2, 0.48 eV (56%) in RPBE. Of 5 differences over 0.3 eV between those cases, r²SCAN+rVV10 had the right sign in 3, and was off by 0.45 eV (55%) on average. One reference was measured in supercritical CO₂, and one is our slope through two measured rates. No barrier of a metal precursor, or on a nitride, was checked. As a rough test of energies, one molecule's ligand exchanges in r²SCAN+rVV10 released this share of a whole cycle's measured heat, which includes the film's condensation: 72% for Al₂O₃. RPBE has no dispersion term, so can put a state that dispersion binds, as it does a large adsorbed molecule, far too high. The methods' agreement is therefore also counted without it."], "members": [{"member": "Cp", "note": "Its own record lists a doubt.", "r²SCAN+rVV10": -0.07, "HSE06-D3(BJ)": -0.08, "rev-vdW-DF2": -0.06, "RPBE": 0.08, "ωB97M-V": -0.09}, {"member": "EtCp", "r²SCAN+rVV10": -0.07, "HSE06-D3(BJ)": -0.07, "rev-vdW-DF2": -0.04, "RPBE": 0.12, "ωB97M-V": -0.08}, {"member": "iPr-amd", "note": "Its own record lists a doubt.", "r²SCAN+rVV10": -0.08, "HSE06-D3(BJ)": -0.1, "rev-vdW-DF2": -0.05, "RPBE": 0.04, "ωB97M-V": -0.1}], "agreement": {"margin": 0.03, "all methods but RPBE": {"on_each_member's_sign": {"agree": 3, "disagree": 0}, "on_each_pair's_order": {"agree": 0, "disagree": 0, "too_close_to_tell": 3}}, "all methods": {"on_each_member's_sign": {"agree": 0, "disagree": 3}, "on_each_pair's_order": {"agree": 0, "disagree": 0, "too_close_to_tell": 3}}, "HSE06-D3(BJ) against r²SCAN+rVV10": {"on_each_member's_sign": {"agree": 3, "disagree": 0}, "on_each_pair's_order": {"agree": 0, "disagree": 0, "too_close_to_tell": 3}, "mean_difference": -0.01, "mean_absolute_difference_as_percent_of_the_mean_size": 13.6, "mean_absolute_difference_in_changes_between_members_as_percent_of_their_mean_size": null}, "rev-vdW-DF2 against r²SCAN+rVV10": {"on_each_member's_sign": {"agree": 3, "disagree": 0}, "on_each_pair's_order": {"agree": 0, "disagree": 0, "too_close_to_tell": 3}, "mean_difference": 0.0233, "mean_absolute_difference_as_percent_of_the_mean_size": 31.8, "mean_absolute_difference_in_changes_between_members_as_percent_of_their_mean_size": null}, "ωB97M-V against r²SCAN+rVV10": {"on_each_member's_sign": {"agree": 3, "disagree": 0}, "on_each_pair's_order": {"agree": 0, "disagree": 0, "too_close_to_tell": 3}, "mean_difference": -0.0167, "mean_absolute_difference_as_percent_of_the_mean_size": 22.7, "mean_absolute_difference_in_changes_between_members_as_percent_of_their_mean_size": null}, "RPBE against r²SCAN+rVV10": {"on_each_member's_sign": {"agree": 0, "disagree": 3}, "on_each_pair's_order": {"agree": 0, "disagree": 0, "too_close_to_tell": 3}, "mean_difference": 0.153, "mean_absolute_difference_as_percent_of_the_mean_size": 209.1, "mean_absolute_difference_in_changes_between_members_as_percent_of_their_mean_size": null}}}, {"quantity": "the reaction energy, in eV", "methods_and_checks": ["Plane-wave PAW DFT on slabs in the DFT code, with no zero-point terms. A learned potential proposed the structures, r²SCAN+rVV10 converged them, and any other method is a single point on those. This sort of step missed our check against measurements. Against 4 measured apparent activation energies, of silanes with silica's OH and of water with Al–CH₃, with zero-point terms added, r²SCAN+rVV10 was off by 0.27 eV on average (31% of their mean size), and too low in 2. On the same structures the error was 0.26 eV (30%) in HSE06-D3(BJ), 0.28 eV (33%) in rev-vdW-DF2, 0.48 eV (56%) in RPBE. Of 5 differences over 0.3 eV between those cases, r²SCAN+rVV10 had the right sign in 3, and was off by 0.45 eV (55%) on average. One reference was measured in supercritical CO₂, and one is our slope through two measured rates. No barrier of a metal precursor, or on a nitride, was checked. As a rough test of energies, one molecule's ligand exchanges in r²SCAN+rVV10 released this share of a whole cycle's measured heat, which includes the film's condensation: 72% for Al₂O₃. RPBE has no dispersion term, so can put a state that dispersion binds, as it does a large adsorbed molecule, far too high. The methods' agreement is therefore also counted without it."], "members": [{"member": "Cp", "note": "Its own record lists a doubt.", "r²SCAN+rVV10": 1.2, "HSE06-D3(BJ)": 1.12, "rev-vdW-DF2": 1.11, "RPBE": 0.79, "ωB97M-V": 1.15}, {"member": "EtCp", "r²SCAN+rVV10": 1.29, "HSE06-D3(BJ)": 1.23, "rev-vdW-DF2": 1.22, "RPBE": 0.61, "ωB97M-V": 1.26}, {"member": "iPr-amd", "note": "Its own record lists a doubt.", "r²SCAN+rVV10": 1.52, "HSE06-D3(BJ)": 1.45, "rev-vdW-DF2": 1.46, "RPBE": 0.55, "ωB97M-V": 1.46}], "agreement": {"margin": 0.03, "all methods but RPBE": {"on_each_member's_sign": {"agree": 3, "disagree": 0}, "on_each_pair's_order": {"agree": 3, "disagree": 0}}, "all methods": {"on_each_member's_sign": {"agree": 3, "disagree": 0}, "on_each_pair's_order": {"agree": 0, "disagree": 3}}, "HSE06-D3(BJ) against r²SCAN+rVV10": {"on_each_member's_sign": {"agree": 3, "disagree": 0}, "on_each_pair's_order": {"agree": 3, "disagree": 0}, "mean_difference": -0.07, "mean_absolute_difference_as_percent_of_the_mean_size": 5.2, "mean_absolute_difference_in_changes_between_members_as_percent_of_their_mean_size": 6.2}, "rev-vdW-DF2 against r²SCAN+rVV10": {"on_each_member's_sign": {"agree": 3, "disagree": 0}, "on_each_pair's_order": {"agree": 3, "disagree": 0}, "mean_difference": -0.0733, "mean_absolute_difference_as_percent_of_the_mean_size": 5.5, "mean_absolute_difference_in_changes_between_members_as_percent_of_their_mean_size": 9.4}, "ωB97M-V against r²SCAN+rVV10": {"on_each_member's_sign": {"agree": 3, "disagree": 0}, "on_each_pair's_order": {"agree": 3, "disagree": 0}, "mean_difference": -0.0467, "mean_absolute_difference_as_percent_of_the_mean_size": 3.5, "mean_absolute_difference_in_changes_between_members_as_percent_of_their_mean_size": 9.4}, "RPBE against r²SCAN+rVV10": {"on_each_member's_sign": {"agree": 3, "disagree": 0}, "on_each_pair's_order": {"agree": 0, "disagree": 3}, "mean_difference": -0.687, "mean_absolute_difference_as_percent_of_the_mean_size": 51.4, "mean_absolute_difference_in_changes_between_members_as_percent_of_their_mean_size": 175.0}}}]}